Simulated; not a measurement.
{"formula": "Cs2BiWO4(PO4)", "space_group": "Ibca", "property": "Bader charges", "method": {"name": "r²SCAN, with Bader's analysis of the density", "program": "our DFT code", "known_error": "In our tests on over 100 crystals, our DFT code's and VASP's mean charges of an element differed by 0.01 e in the median, and by about 0.3 e at most, in perchlorates, where our DFT code's match a calculation with all the electrons."}, "notes": ["Sites are numbered by element in the order of the structure's list, and are given only where an element's atoms differ by 0.05 e or more.", "A Bader charge is not an oxidation state: in a salt it's usually smaller, and in an alloy it also counts how the atoms share the space.", "Our own script averages the atoms' charges, and gives any maximum of the density on a bond between two like atoms of a non-metal or metalloid to those atoms.", "The values leave out spin–orbit coupling.", "The remaining notes are on the crystal's structure and ground state.", "With spin–orbit coupling a gap in r²SCAN is usually too narrow, so it needn't be nearer the real one than the gap without."], "caution": "The crystal's structure or ground state is in some doubt; see the notes after the results.", "structure": {"cell": {"a": 7.176, "b": 12.645, "c": 21.461}, "sites": [["Cs", "16f", 0.0309, 0.0852, 0.1592], ["Bi", "8d", 0.25, 0.335, 0], ["W", "8e", 0, 0.25, 0.3439], ["P", "8d", 0.25, 0.0736, 0], ["O", "16f", 0.0613, 0.1415, 0.7962], ["O", "16f", 0.0816, 0.1492, 0.0082], ["O", "16f", 0.199, 0.2162, 0.3906], ["O", "16f", 0.228, 0.0008, 0.5565]], "relaxed_in": "r²SCAN", "starting_structure": "a measured one from the Crystallography Open Database"}, "values": {"mean_charges_e": {"Cs": 0.9, "Bi": 2.15, "W": 2.9, "P": 3.85, "O": -1.34}, "charges_of_unlike_sites_e": {"O1": -1.13, "O2": -1.53, "O3": -1.16, "O4": -1.53}, "mean_basin_volumes_Å3": {"Cs": 35.6, "Bi": 16.7, "W": 12.3, "P": 2.9, "O": 17.3}}, "ground_state": {"method": "r²SCAN", "program": "our DFT code", "energy_above_hull_meV_per_atom": 0, "magnetic_order": "none"}, "notes_on_the_results": {"notes": ["The remaining notes are on the crystal's structure and ground state.", "The ground state's band edges weren't searched for again with spin–orbit coupling, so its gap with that may be too wide.", "Without spin–orbit coupling, a wide gap in r²SCAN of an oxide of Bi is typically within about 10% of the measured edge of absorption."]}, "run_times": {"this_property": ["Our DFT code, r²SCAN single point with Bader charges (52 atoms, 48 k-points): 48 s on 16 vCPUs (AMD EPYC)."]}}